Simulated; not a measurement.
{"formula": "MnRhVO6", "space_group": "P-31c", "property": "electric field gradients and quadrupole couplings", "method": {"name": "r²SCAN+U (U = 1.7 eV on Mn and 1 eV on V)", "program": "dft", "known_error": "In our tests on 74 crystals, none a known magnet or with a U, 83 quadrupole couplings lay typically 10% from the measured ones, but small ones can be far off, and in four salts with nearly degenerate d orbitals Fe's Mössbauer splittings were mostly 1.6 to 3 times too large."}, "notes": ["The gradients are for atoms at rest. Vzz is the tensor's principal value of largest size. A coupling is the size of eQVzz/h, for the isotope's tabulated quadrupole moment Q (Stone, IAEA, INDC(NDS)-0833, 2021).", "The gradients are those of the magnetic state, whose order, uneven filling of the orbitals or slight distortion can give a site a gradient or an asymmetry that the structure's symmetry forbids. Where it makes a site's atoms differ, the largest is given. An NQR line leaves out the hyperfine field of that order, which would split it.", "The remaining notes are on the crystal's structure and ground state.", "In our tests on oxides, the gap in r²SCAN with a U missed measured ones by 0.5 eV on average, and was about as often too wide as too narrow.", "r²SCAN+U can choose the wrong magnetic order, or give one to a crystal that really has none."], "structure": {"cell": {"a": 4.768, "c": 8.678}, "sites": [["Mn", "2b", 0, 0, 0], ["Rh", "2c", "1/3", "2/3", 0.25], ["V", "2d", "2/3", "1/3", 0.25], ["O", "12i", 0.0207, 0.3384, 0.6242]], "relaxed_in": "r²SCAN+U (U = 1.7 eV on Mn and 1 eV on V)", "starting_structure": "a calculated one from the Alexandria database"}, "values": {"sites": {"Mn": {"Vzz_1e21_V_per_m2": -0.84, "asymmetry": 0.21, "isotope": "55Mn", "quadrupole_coupling_size_MHz": 6.69, "highest_NQR_line_MHz": 1.99}, "Rh": {"Vzz_1e21_V_per_m2": -4.16, "asymmetry": 0.02}, "V": {"Vzz_1e21_V_per_m2": -2.56, "asymmetry": 0.0, "Vzz_axis": "along c", "isotope": "51V", "quadrupole_coupling_size_MHz": 3.22, "highest_NQR_line_MHz": 0.691}, "O": {"Vzz_1e21_V_per_m2": -9.51, "asymmetry": 0.77, "isotope": "17O", "quadrupole_coupling_size_MHz": 5.89, "highest_NQR_line_MHz": 1.62}}}, "ground_state": {"method": "r²SCAN+U", "program": "dft", "energy_above_hull_meV_per_atom": 86, "magnetic_order": "antiferromagnetic"}, "notes_on_the_results": {"notes": ["By Löwdin's projections, V's d orbitals hold 3.19 electrons, and dxy + dx²−y² − (dxz + dyz)/2 − dz² is −0.03, with z along the axis of Vzz. These counts move charge from anions to cations, so they compare only between sites with like neighbours, and to about 0.03 electron. A positive imbalance makes Vzz more positive, but uneven p orbitals, which aren't counted, often outweigh it."]}, "run_times": {"this_property": ["r²SCAN+U single point with electric field gradients (36 atoms, 160 k-points, spin-polarised): 50 s on 16 vCPUs (AMD EPYC).", "r²SCAN+U single point (36 atoms, 160 k-points, spin-polarised): 2.2 min on 16 vCPUs (Intel Xeon).", "Together these used 49 vCPU-minutes."]}}